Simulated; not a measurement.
{"material": "amorphous Ni₇₅P₁₅Mo₁₀", "nominal_atomic_percent": {"Mo": 10, "Ni": 75, "P": 15}, "how_its_cells_were_made": "The learned potential PET-MAD-S 1.6 cooled 6 melts of about 100 atoms (starting temperature 1700 to 1900 K) at 19 to 21 K/ps, with its pressure corrected to DFT's, to 45% of their starting temperature, and then to 300 K in a few ps. VASP, in r²SCAN at one k-point, with collinear spin from a ferromagnetic start, then relaxed each glass's atoms and volume at 0 K. So fast a quench leaves more disorder than a real glass has, and the composition may really crystallise or unmix.", "cell": "Number 5 of 6. One cell's values scatter about the glass's.", "atoms_in_the_cell": {"Mo": 10, "Ni": 73, "P": 14}, "structure": {"method": "A learned potential's quench, relaxed in r²SCAN by VASP.", "cubic_cell_side_angstrom": 10.305, "positions_angstrom": {"Mo": [[7.4, 3.01, 6.57], [5.29, 1.42, 2.85], [5.46, 4.0, 9.14], [4.6, 4.8, 6.81], [4.01, 4.18, 3.78], [8.73, 2.74, 0.57], [1.01, 3.26, 4.46], [6.64, 9.4, 8.42], [9.29, 10.25, 3.96], [6.95, 3.33, 3.08]], "Ni": [[7.71, 1.05, 2.07], [9.91, 8.98, 6.0], [8.54, 0.32, 7.32], [7.02, 5.98, 9.58], [6.21, 2.12, 0.58], [1.82, 4.86, 2.63], [3.32, 9.72, 3.04], [2.74, 2.62, 2.13], [8.51, 0.3, 9.94], [9.06, 6.37, 8.21], [3.3, 0.72, 6.59], [6.49, 9.82, 0.65], [0.6, 9.04, 0.34], [5.32, 2.64, 5.12], [3.38, 8.75, 5.27], [0.69, 6.8, 6.91], [9.53, 1.89, 5.73], [8.44, 6.41, 5.76], [0.82, 0.75, 7.23], [9.61, 6.98, 1.62], [3.18, 1.53, 4.24], [9.14, 5.22, 0.08], [7.06, 4.61, 1.13], [8.28, 8.07, 9.97], [9.59, 2.34, 8.37], [4.84, 1.0, 8.9], [2.4, 5.52, 5.0], [4.57, 6.52, 4.94], [5.53, 5.78, 2.79], [1.33, 7.78, 4.88], [9.34, 2.28, 3.25], [2.01, 4.81, 7.22], [0.88, 9.03, 2.76], [7.36, 1.32, 4.61], [7.5, 9.33, 5.48], [2.91, 2.71, 8.39], [0.05, 5.61, 4.6], [4.41, 9.13, 7.36], [7.18, 1.88, 8.75], [1.41, 10.29, 4.93], [7.22, 7.35, 1.8], [10.04, 8.86, 8.38], [8.0, 5.7, 3.29], [2.02, 0.46, 1.24], [1.04, 5.37, 9.26], [1.28, 2.28, 10.16], [3.02, 3.09, 5.94], [6.16, 0.79, 6.76], [4.31, 8.88, 9.69], [8.75, 9.2, 1.84], [4.83, 3.79, 1.56], [4.81, 8.25, 1.71], [1.82, 6.8, 0.98], [6.76, 7.35, 4.25], [4.29, 0.42, 0.92], [9.65, 4.47, 2.38], [6.4, 4.94, 4.99], [6.73, 9.5, 3.15], [5.12, 0.04, 4.86], [8.68, 3.95, 4.77], [2.84, 4.35, 0.23], [9.16, 7.82, 3.87], [4.74, 5.98, 0.45], [5.06, 6.89, 8.48], [9.76, 4.43, 6.91], [6.98, 5.36, 7.31], [1.86, 8.97, 7.02], [3.19, 6.96, 6.88], [2.4, 0.05, 9.04], [6.12, 7.53, 6.53], [2.19, 7.7, 9.03], [10.06, 0.84, 1.47], [3.15, 7.02, 3.06]], "P": [[0.25, 0.55, 9.38], [8.23, 8.1, 7.17], [0.7, 4.11, 0.79], [8.16, 4.09, 8.72], [2.8, 8.77, 0.97], [0.02, 7.15, 9.81], [1.22, 1.21, 3.13], [3.27, 5.7, 8.88], [3.76, 2.33, 0.14], [6.08, 7.74, 10.29], [4.79, 2.38, 7.24], [0.91, 6.81, 3.03], [1.02, 2.89, 6.96], [4.94, 8.4, 3.84]]}}, "density": {"method": "The volume that VASP's r²SCAN gave after the learned potential's quench.", "known_error": "Against 31 measured amorphous metals it was 3% high on average, and its root-mean-square error in a change was 9%.", "g_per_cm3": 8.61}}